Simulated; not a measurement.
{"series": "Core levels after a step on several surfaces: SiH₂Cl₂ dissociates at its bond to Cl", "what_changes": "the surface", "about": "These values are gathered from the members' own records, and the series may have further members that aren't given here. A pair of members is compared in the methods that have both. The methods disagree on it if two put it in opposite orders, each by more than any stated margin, and it's otherwise too close to tell if one is within that margin. Signs are counted likewise. A percentage is null where the mean size is within the margin. Agreement between methods doesn't show that they're right.", "quantities": [{"quantity": "Si 2p3/2 binding energy from the Fermi level, in eV", "methods_and_checks": ["Plane-wave PAW DFT in VASP 6.6.1, as the difference of total energies with and without a core hole, corrected on a surface for the hole's periodic images. Each functional takes the same structure, which r²SCAN+rVV10 in our DFT code relaxed, mostly from a learned potential's proposal. Each element's binding energies are tied to one measured line, so the functionals' agreement on their size shows little, and it's their changes between members that test them. The runs have a frozen core, and on our test molecules r²SCAN's 2p shifts of Al, Si, P and S were on average 6 to 7% larger than all-electron PySCF's, by up to 0.6 eV, and some metals' were off by as large a share or more. A small shift whose initial- and final-state parts nearly cancel can be off by a larger one. A member with unlike atoms of an element gives the sort that its note names. Unless the quantity names an element, that atom can be of another element from one member to the next, as the one that binds comes first. Outside metals each face has its own zero, its vacuum level, so a change of binding energy between faces includes that of their potentials, and spectra wouldn't show it as it stands. Members can differ in their site and coverage, and their own records have the known errors."], "members": [{"member": "bare Au(111)", "note": "2p3/2 of Si in ClH2Si, bonded to 2 H and Cl, and to Au of the surface; its sort is unchecked against measurements", "r²SCAN": 100.05, "RPBE": 100.07, "PBEsol": 100.05}, {"member": "bare Cu(100)", "note": "2p3/2 of Si in ClH2Si, bonded to 2 H and Cl, and to 4 Cu of the surface; its sort is unchecked against measurements", "r²SCAN": 100.52, "RPBE": 100.51, "PBEsol": 100.54}, {"member": "bare Cu(110)", "note": "2p3/2 of Si in ClH2Si, bonded to 2 H and Cl, and to 5 Cu of the surface; its own record has a doubt; its sort is unchecked against measurements", "r²SCAN": 100.69, "RPBE": 100.68, "PBEsol": 100.7}, {"member": "bare Cu(111)", "note": "2p3/2 of Si in ClH2Si, bonded to 2 H and Cl, and to 3 Cu of the surface; its sort is unchecked against measurements", "r²SCAN": 100.26, "RPBE": 100.27, "PBEsol": 100.28}, {"member": "bare Mo(110)", "note": "2p3/2 of Si in ClH2Si, bonded to 2 H and Cl, and to 3 Mo of the surface; its sort is unchecked against measurements", "r²SCAN": 100.36, "RPBE": 100.36, "PBEsol": 100.41}, {"member": "bare Pt(111)", "note": "2p3/2 of Si in ClH2Si, bonded to 2 H and Cl, and to Pt of the surface; its own record has a doubt; its sort is unchecked against measurements", "r²SCAN": 100.15, "RPBE": 100.17, "PBEsol": 100.15}, {"member": "bare Ta(110)", "note": "2p3/2 of Si in ClH2Si, bonded to 2 H and Cl, and to 3 Ta of the surface; its own record has a doubt; its sort is unchecked against measurements", "r²SCAN": 100.08, "RPBE": 100.11, "PBEsol": 100.16}, {"member": "bare W(110)", "note": "2p3/2 of Si in ClH2Si, bonded to 2 H and Cl, and to 3 W of the surface; its sort is unchecked against measurements", "r²SCAN": 100.43, "RPBE": 100.42, "PBEsol": 100.48}], "agreement": {"margin": 0.1, "all methods": {"on_each_member's_sign": {"agree": 8, "disagree": 0}, "on_each_pair's_order": {"agree": 21, "disagree": 0, "too_close_to_tell": 7}}, "RPBE against r²SCAN": {"on_each_member's_sign": {"agree": 8, "disagree": 0}, "on_each_pair's_order": {"agree": 21, "disagree": 0, "too_close_to_tell": 7}, "mean_difference": 0.00625, "mean_absolute_difference_as_percent_of_the_mean_size": 0.0, "mean_absolute_difference_in_changes_between_members_as_percent_of_their_mean_size": 7.0}, "PBEsol against r²SCAN": {"on_each_member's_sign": {"agree": 8, "disagree": 0}, "on_each_pair's_order": {"agree": 22, "disagree": 0, "too_close_to_tell": 6}, "mean_difference": 0.0288, "mean_absolute_difference_as_percent_of_the_mean_size": 0.0, "mean_absolute_difference_in_changes_between_members_as_percent_of_their_mean_size": 12.2}}}, {"quantity": "Cl 2p3/2 binding energy from the Fermi level, in eV", "methods_and_checks": ["Plane-wave PAW DFT in VASP 6.6.1, as the difference of total energies with and without a core hole, corrected on a surface for the hole's periodic images. Each functional takes the same structure, which r²SCAN+rVV10 in our DFT code relaxed, mostly from a learned potential's proposal. Each element's binding energies are tied to one measured line, so the functionals' agreement on their size shows little, and it's their changes between members that test them. The runs have a frozen core, and on our test molecules r²SCAN's 2p shifts of Al, Si, P and S were on average 6 to 7% larger than all-electron PySCF's, by up to 0.6 eV, and some metals' were off by as large a share or more. A small shift whose initial- and final-state parts nearly cancel can be off by a larger one. A member with unlike atoms of an element gives the sort that its note names. Unless the quantity names an element, that atom can be of another element from one member to the next, as the one that binds comes first. Outside metals each face has its own zero, its vacuum level, so a change of binding energy between faces includes that of their potentials, and spectra wouldn't show it as it stands. Members can differ in their site and coverage, and their own records have the known errors."], "members": [{"member": "bare Au(111)", "note": "2p3/2 of Cl, bonded to 3 Au of the surface; its sort is unchecked against measurements", "r²SCAN": 197.4, "RPBE": 197.51, "PBEsol": 197.54}, {"member": "bare Cu(100)", "note": "2p3/2 of Cl, bonded to 4 Cu of the surface; its sort is unchecked against measurements", "r²SCAN": 198.71, "RPBE": 198.75, "PBEsol": 198.76}, {"member": "bare Cu(110)", "note": "2p3/2 of Cl, bonded to 2 Cu of the surface; its own record has a doubt; its sort is unchecked against measurements", "r²SCAN": 198.03, "RPBE": 198.1, "PBEsol": 198.09}, {"member": "bare Cu(111)", "note": "2p3/2 of Cl, bonded to 3 Cu of the surface; its sort is unchecked against measurements", "r²SCAN": 198.34, "RPBE": 198.4, "PBEsol": 198.41}, {"member": "bare Mo(110)", "note": "2p3/2 of Cl, bonded to 3 Mo of the surface; its sort is unchecked against measurements", "r²SCAN": 199.4, "RPBE": 199.42, "PBEsol": 199.45}, {"member": "bare Pt(111)", "note": "2p3/2 of Cl, bonded to 3 Pt of the surface; its own record has a doubt; its sort is unchecked against measurements", "r²SCAN": 198.41, "RPBE": 198.51, "PBEsol": 198.56}, {"member": "bare Ta(110)", "note": "2p3/2 of Cl, bonded to 3 Ta of the surface; its own record has a doubt; its sort is unchecked against measurements", "r²SCAN": 199.73, "RPBE": 199.74, "PBEsol": 199.76}, {"member": "bare W(110)", "note": "2p3/2 of Cl, bonded to 3 W of the surface; its sort is unchecked against measurements", "r²SCAN": 199.63, "RPBE": 199.66, "PBEsol": 199.69}], "agreement": {"margin": 0.1, "all methods": {"on_each_member's_sign": {"agree": 8, "disagree": 0}, "on_each_pair's_order": {"agree": 26, "disagree": 0, "too_close_to_tell": 2}}, "RPBE against r²SCAN": {"on_each_member's_sign": {"agree": 8, "disagree": 0}, "on_each_pair's_order": {"agree": 26, "disagree": 0, "too_close_to_tell": 2}, "mean_difference": 0.055, "mean_absolute_difference_as_percent_of_the_mean_size": 0.0, "mean_absolute_difference_in_changes_between_members_as_percent_of_their_mean_size": 4.5}, "PBEsol against r²SCAN": {"on_each_member's_sign": {"agree": 8, "disagree": 0}, "on_each_pair's_order": {"agree": 26, "disagree": 0, "too_close_to_tell": 2}, "mean_difference": 0.0762, "mean_absolute_difference_as_percent_of_the_mean_size": 0.0, "mean_absolute_difference_in_changes_between_members_as_percent_of_their_mean_size": 4.9}}}, {"quantity": "shift from the substrate's own line, of a surface atom that the species has changed, in eV", "methods_and_checks": ["Plane-wave PAW DFT in VASP 6.6.1, as the difference of total energies with and without a core hole, corrected on a surface for the hole's periodic images. Each functional takes the same structure, which r²SCAN+rVV10 in our DFT code relaxed, mostly from a learned potential's proposal. Each element's binding energies are tied to one measured line, so the functionals' agreement on their size shows little, and it's their changes between members that test them. The runs have a frozen core, and on our test molecules r²SCAN's 2p shifts of Al, Si, P and S were on average 6 to 7% larger than all-electron PySCF's, by up to 0.6 eV, and some metals' were off by as large a share or more. A small shift whose initial- and final-state parts nearly cancel can be off by a larger one. A member with unlike atoms of an element gives the sort that its note names. Unless the quantity names an element, that atom can be of another element from one member to the next, as the one that binds comes first. Outside metals each face has its own zero, its vacuum level, so a change of binding energy between faces includes that of their potentials, and spectra wouldn't show it as it stands. Members can differ in their site and coverage, and their own records have the known errors."], "members": [{"member": "bare Au(111)", "note": "4f7/2 of surface Au bonded to 9 Au, and to Si of the species; its sort is unchecked against measurements", "r²SCAN": 0.33, "RPBE": 0.32, "PBEsol": 0.32}, {"member": "bare Cu(100)", "note": "2p3/2 of surface Cu bonded to H and 8 Cu, and to Si of the species; its sort is unchecked against measurements", "r²SCAN": 0.24, "RPBE": 0.23, "PBEsol": 0.24}, {"member": "bare Cu(110)", "note": "2p3/2 of surface Cu bonded to 7 Cu, and to Cl of the species; its own record has a doubt; its sort is unchecked against measurements", "r²SCAN": -0.42, "RPBE": -0.42, "PBEsol": -0.42}, {"member": "bare Cu(111)", "note": "2p3/2 of surface Cu bonded to 9 Cu, and to Si of the species; the mean of 1 at -0.18 and 1 at 0.31 in r²SCAN; its sort is unchecked against measurements", "r²SCAN": 0.06, "RPBE": 0.06, "PBEsol": 0.05}, {"member": "bare Mo(110)", "note": "3d5/2 of surface Mo bonded to H and 10 Mo, and to Si of the species; its sort is unchecked against measurements", "r²SCAN": -0.21, "RPBE": -0.22, "PBEsol": -0.23}, {"member": "bare Pt(111)", "note": "4f7/2 of surface Pt bonded to 9 Pt, and to Si of the species; its own record has a doubt; its sort is unchecked against measurements", "r²SCAN": 0.66, "RPBE": 0.58, "PBEsol": 0.52}, {"member": "bare Ta(110)", "note": "4f7/2 of surface Ta bonded to 10 Ta, and to Cl of the species; its own record has a doubt; its sort is unchecked against measurements", "r²SCAN": 0.56, "RPBE": 0.52, "PBEsol": 0.53}, {"member": "bare W(110)", "note": "4f7/2 of surface W bonded to H and 10 W, and to Si of the species; its sort is unchecked against measurements", "r²SCAN": -0.26, "RPBE": -0.25, "PBEsol": -0.26}], "agreement": {"margin": 0.1, "all methods": {"on_each_member's_sign": {"agree": 7, "disagree": 0, "too_close_to_tell": 1}, "on_each_pair's_order": {"agree": 25, "disagree": 0, "too_close_to_tell": 3}}, "RPBE against r²SCAN": {"on_each_member's_sign": {"agree": 7, "disagree": 0, "too_close_to_tell": 1}, "on_each_pair's_order": {"agree": 25, "disagree": 0, "too_close_to_tell": 3}, "mean_difference": -0.0175, "mean_absolute_difference_as_percent_of_the_mean_size": 5.8, "mean_absolute_difference_in_changes_between_members_as_percent_of_their_mean_size": 6.4}, "PBEsol against r²SCAN": {"on_each_member's_sign": {"agree": 7, "disagree": 0, "too_close_to_tell": 1}, "on_each_pair's_order": {"agree": 25, "disagree": 0, "too_close_to_tell": 3}, "mean_difference": -0.0263, "mean_absolute_difference_as_percent_of_the_mean_size": 7.7, "mean_absolute_difference_in_changes_between_members_as_percent_of_their_mean_size": 8.8}}}]}